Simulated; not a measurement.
{"formula": "CsK2PtO2", "space_group": "Pnnm", "property": "relaxed structure and formation energy", "method": {"name": "r²SCAN+rVV10", "program": "dft"}, "notes": ["The values with spin–orbit coupling rest on a further run, with no atom moved and the spins started along c. All the others leave it out.", "The hull is built from a list of measured and predicted phases of these elements, in the same method. Most of those were relaxed by a learned potential and then loosely by DFT, which in a few left the potential's cell as it was.", "In our tests the cohesive energies of 22 transition metals missed by 0.4 eV per atom on average, and a compound carries its elements' errors in proportion.", "The formation energy is relative to bcc Cs, bcc K, fcc Pt and O₂ molecules.", "Our list of phases has no other structure of this formula, so none was compared.", "Without a U, the gap in r²SCAN+rVV10 of a compound with moments on an open d shell can be several times too narrow.", "The magnetic orders were compared without spin–orbit coupling, which is strong on Pt, and can change which is lowest.", "r²SCAN+rVV10 can choose the wrong magnetic order, or give one to a crystal that really has none."], "caution": "Some of these results are doubtful; see the notes after them.", "structure": {"cell": {"a": 6, "b": 10.137, "c": 4.652}, "sites": [["Cs", "2a", 0, 0, 0], ["K", "4g", 0.4215, 0.2264, 0], ["Pt", "2c", 0, 0.5, 0], ["O", "4g", 0.2264, 0.636, 0]], "relaxed_in": "r²SCAN+rVV10", "before_relaxation": {"source": "a calculated one from the Open Quantum Materials Database", "space_group": "Pnnm", "cell": {"a": 6.036, "b": 10.882, "c": 4.581}, "sites": [["Cs", "2a", 0, 0, 0], ["K", "4g", 0.4518, 0.2183, 0], ["Pt", "2c", 0, 0.5, 0], ["O", "4g", 0.2174, 0.6334, 0]]}}, "values": {"formation_energy_eV_per_atom": -1.126, "energy_above_hull_meV_per_atom": 2, "cohesive_energy_eV_per_atom": 3.53, "band_gap_eV": 0.31, "gap_is_direct": false, "least_direct_gap_eV": 0.34, "density_g_per_cm3": 5.14, "volume_Å3_per_atom": 23.58, "magnetic_order": "ferromagnetic", "kind_of_order_is_decided_in_this_method": false, "net_moment_μB_per_formula_unit": 1.0, "formation_energy_with_spin_orbit_eV_per_atom": -1.12, "band_gap_with_spin_orbit_eV": 0.3, "dimensions_of_bonding": 3, "is_polar": false, "nearest_neighbours_Å": {"Pt–O": 1.93, "K–O": 2.53, "Cs–O": 3.16}, "neighbours": {"Cs": "6 O (4 at 3.16 and 2 at 3.93 Å), 6 K (2 at 3.42 and 4 at 3.65 Å) and 4 Pt at 3.80 Å", "K": "3 O (1 at 2.53 and 2 at 2.65 Å) [KO₃ trigonal plane]", "Pt": "2 O at 1.93 Å (180° apart)", "O": "1 Pt at 1.93 Å, 3 K (1 at 2.53 and 2 at 2.65 Å) and 3 Cs (2 at 3.16 and 1 at 3.93 Å)"}, "shortest_distances_of_other_pairs_Å": {"K–Pt": 3.3, "K–K": 3.83}, "lowest_mixture_of_other_formulas": [{"formula": "K2PtO2", "space_group": "Immm", "share_of_atoms": 0.5, "formation_energy_eV_per_atom": -1.243, "structure_is_by_analogy": true}, {"formula": "Cs2O", "space_group": "R-3m", "share_of_atoms": 0.25, "formation_energy_eV_per_atom": -1.195, "structure_is_from": "the Materials Project"}, {"formula": "K2O", "space_group": "Fm-3m", "share_of_atoms": 0.15, "formation_energy_eV_per_atom": -1.214, "structure_is_from": "the Materials Project"}, {"formula": "KPt2", "space_group": "P-1", "share_of_atoms": 0.1, "formation_energy_eV_per_atom": -0.256, "structure_is_from": "our own calculations"}], "energy_above_that_mixture_meV_per_atom": 2}, "notes_on_the_results": {"notes": ["DFT reaches this structure both by itself and after a learned potential has taken the relaxation's first steps. No distortion of lower symmetry was looked for, except any that an order of spins or orbitals brings, so the crystal may be unstable against one.", "The lowest orders that were compared lie within 1 meV per magnetic atom of each other, so in this method the crystal would order only below about 10 K, if at all, unless other pairs of spins couple more strongly.", "The magnetic order is undecided, since the lowest states are too close to rank with confidence.", "The band gap is indirect, from a point near k = (0.34, 0, 0) to Γ. Both edges of the gap belong to the minority spin. The least direct gap within one spin lies at Γ. Here k is in the reciprocal axes of the conventional cell.", "Spin–orbit coupling changes the gap by at most a third, and on average narrows the direct gaps by under a third of the least one, so the bands are taken not to be inverted by it."], "on_the_method": {"known_error": "On compounds with a large volume per atom in our tests, it missed measured formation enthalpies by 0.06 eV per atom and volumes by 1.7% on average. Its competing phases and elements may have used any of our builds. Put on one zero, their energies agreed within 0.13 meV per atom in nine of ten, but about one magnetic run in fifty ended in another state."}}, "run_times": {"relaxation_and_ground_state": ["The learned potential PET-MAD, first guess at the structure, which DFT may not use (12 atoms): 15 s on 4 vCPUs (AMD EPYC).", "r²SCAN+rVV10 single point, 5 runs (12 atoms): from 8 s (105 k-points, light settings) to 30 s (80 k-points, spin-polarised, light settings) on 4 vCPUs, summing to 2.0 min.", "r²SCAN+rVV10 single point, 18 runs (spin-polarised): from 8 s (12 atoms, 96 k-points, light settings) to 34 s (24 atoms, 90 k-points, light settings) on 16 vCPUs, summing to 5.1 min.", "r²SCAN+rVV10 relaxation, 5 runs (spin-polarised): from 7 s (12 atoms, 36 k-points, 2 steps) to 44 s (24 atoms, 32 k-points, 7 steps) on 16 vCPUs (Intel Xeon), summing to 93 s.", "r²SCAN+rVV10 single point with band energies, 3 runs (12 atoms, spin-polarised): from 10 s (48 k-points, bands at 18 k-points) to 50 s (140 k-points, bands at 109 k-points) on 16 vCPUs (Intel Xeon), summing to 76 s.", "r²SCAN+rVV10+SOC single point with band energies, 2 runs (12 atoms, 48 k-points): 25 s (bands at 18 k-points) and 33 s (with a search for the band edges over many further k-points) on 16 vCPUs (Intel Xeon).", "Together these used 2.5 vCPU-hours."]}}